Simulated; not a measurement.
{"formula": "CsAl3P6O20", "space_group": "Aea2", "property": "elastic stiffness", "method": {"name": "r²SCAN, from the stresses under small strains with the atoms relaxed, at 0 K", "program": "dft", "known_error": "In our tests of r²SCAN on semiconductors and insulators without moments, the bulk modulus was typically 6% from the measured one (167 crystals), and the shear modulus 4%, mostly too high (57)."}, "notes": ["The remaining notes are on the crystal's structure and ground state.", "The gap in r²SCAN is typically 20 to 30% too narrow, by our tests."], "caution": "Some of these results are doubtful; see the notes after them.", "structure": {"cell": {"a": 12.223, "b": 13.335, "c": 10.058}, "sites": [["Cs", "4a", 0, 0, -0.0002], ["Al", "4a", 0, 0, 0.3801], ["Al", "8b", 0.2212, 0.2281, 0.5491], ["P", "8b", 0.0424, 0.3124, 0.0661], ["P", "8b", 0.1953, 0.3669, 0.2701], ["P", "8b", 0.2195, 0.0773, 0.3028], ["O", "8b", 0.0518, 0.4051, 0.9779], ["O", "8b", 0.0709, 0.2278, 0.5745], ["O", "8b", 0.0734, 0.352, 0.215], ["O", "8b", 0.1052, 0.035, 0.2703], ["O", "8b", 0.1257, 0.2344, 0.0292], ["O", "8b", 0.1961, 0.4841, 0.2975], ["O", "8b", 0.2018, 0.3152, 0.4005], ["O", "8b", 0.2216, 0.1126, 0.4446], ["O", "8b", 0.225, 0.3438, 0.6617], ["O", "8b", 0.2407, 0.1489, 0.7012]], "relaxed_in": "r²SCAN", "starting_structure": "a measured one from the Crystallography Open Database"}, "values": {"bulk_modulus_GPa": null, "shear_modulus_GPa": null, "young_modulus_GPa": null, "poisson_ratio": null, "elastically_stable": null, "elastic_constants_GPa": null, "density_g_per_cm3": 2.92}, "ground_state": {"method": "r²SCAN", "program": "dft", "energy_above_hull_meV_per_atom": 4, "magnetic_order": "none"}, "notes_on_the_results": {"notes": ["A strain of about 1% moves atoms by up to 0.24 Å, too far for the stresses to be taken as linear in it, so there are no reliable elastic constants. The crystal is very soft along that motion, or unstable. Atoms of the site Cs move furthest, one of them roughly along b, under the strain ε₂ = +1%, ε₅ = −1.5% (x along a and y in the plane of a and b).", "A linear fit to the stresses all the same gives, in GPa, C₁₁ = 169, C₁₂ = 31.2, C₁₃ = 48.9, C₂₂ = 106, C₂₃ = 23.8, C₃₃ = 123, C₄₄ = 20.4, C₅₅ = 43.9, C₆₆ = 40.1 (atoms relaxed under strains of about 1%, x along a and y in the plane of a and b). Hill's mean of those gives a bulk modulus of 65.4 GPa and a shear modulus of 38.3 GPa. These numbers may be far off, and don't count as results."]}, "run_times": {"this_property": ["r²SCAN relaxation in a fixed cell for the elastic constants, 6 runs (60 atoms, 32 k-points): from 83 s (7 steps) to 3.8 min (6 steps) on 16 vCPUs, summing to 12 min."]}}